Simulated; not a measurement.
{"formula": "Sc2Pt2Al3Si", "space_group": "Cm", "property": "plasma frequency and Fermi velocity", "method": {"name": "r²SCAN", "program": "The DFT code and BoltzTraP2 26.3.1", "known_error": "In our tests on 28 metals, its plasma frequencies missed the measured ones by 13% in the median and were mostly too high, most of all in the magnets Fe and FeSn, at 1.7 and 2.6 times the measured."}, "notes": ["BoltzTraP2 interpolated the bands from 1101 irreducible k-points. The sums over the Fermi surface are at 300 K, without spin–orbit coupling. The plasma frequency is Drude's, unscreened. All electrons are taken to have one mean free path λ, which isn't calculated. Correlations that make electrons heavier are left out."], "values": {"plasma_frequency_eV": 3.49, "rms_fermi_velocity_1e5_m_per_s": 5.59, "resistivity_times_mean_free_path_1e-16_ohm_m2": 24.9, "lowest_plasma_frequency_eV": 2.33, "highest_plasma_frequency_eV": 4.29, "resistivity_times_mean_free_path_along_best_axis_1e-16_ohm_m2": 16.9, "resistivity_times_mean_free_path_along_worst_axis_1e-16_ohm_m2": 48.4}, "structure": {"cell": {"a": 9.725, "b": 4.168, "c": 6.617, "beta": 90.9}, "sites": [["Sc", "2a", 0, 0, 0], ["Sc", "2a", 0.1527, 0, 0.5117], ["Pt", "2a", 0.282, 0, 0.99], ["Pt", "2a", 0.8687, 0, 0.5124], ["Al", "2a", 0.4349, 0, 0.3003], ["Al", "2a", 0.4494, 0, 0.7019], ["Al", "2a", 0.714, 0, 0.2009], ["Si", "2a", 0.71, 0, 0.8012]], "relaxed_in": "r²SCAN", "starting_structure": "a calculated one from the Open Quantum Materials Database"}, "ground_state": {"method": "r²SCAN", "program": "dft", "energy_above_hull_meV_per_atom": 36, "magnetic_order": "none"}, "notes_on_the_results": {"notes": ["The plasma frequency is 4.29 eV along b, 3.56 at 3° from the normal to the bc plane and 2.33 at 3° from c, with a root mean square of 3.49. On their own k-mesh, these sums have 0.25 states per eV and atom at the Fermi level.", "The resistivity times λ is 16.9 × 10⁻¹⁶ Ω m² along b, 24.7 at 3° from the normal to the bc plane and 48.4 at 3° from c, with a harmonic mean of 24.9."]}, "run_times": {"this_property": ["r²SCAN single point with band energies, 5 runs (8 atoms, 320 k-points): from 12 s (bands at 164 k-points) to 23 s (bands at 1,101 k-points) on 16 vCPUs (AMD EPYC), summing to 82 s.", "BoltzTraP2, band interpolation and Boltzmann transport, 3 runs (8 atoms, 5 bands): from 5 s (164 irreducible k-points) to 8 s (1,101 irreducible k-points) on 4 vCPUs (AMD EPYC), summing to 19 s.", "Together these used 23 vCPU-minutes."]}}